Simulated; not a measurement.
{"formula": "SrNi2F6", "space_group": "P-31m", "property": "band gap", "method": {"name": "HSE06, without phonons or spin–orbit coupling", "program": "dft", "known_error": "In our tests on 44 magnetic insulators of 3d metals, HSE06 missed the measured gap, mostly an edge of absorption, by 0.7 eV on average, and was usually too wide."}, "notes": ["HSE06's band edges were sought on its k-mesh, at points where the ground state's bands lie at or near their edges, and where its own levels pointed to a narrower gap. So a place that symmetry doesn't fix is usually taken from those bands, and is only rough.", "Excitations within a partly filled d shell can absorb light far below this gap.", "Coordinates of k are in the reciprocal axes of the conventional cell.", "The remaining notes are on the crystal's structure and ground state.", "r²SCAN+U can choose the wrong magnetic order, or give one to a crystal that really has none."], "caution": "The crystal's structure or ground state is in some doubt; see the notes after the results.", "values": {"band_gap_eV": 6.34, "gap_type": "direct", "valence_top_at": "near k = (0.32, 0.32, 0.33)", "conduction_bottom_at": "near k = (0.32, 0.32, 0.33)", "least_direct_gap_eV": 6.34, "sizes_of_the_largest_moments_within_atomic_spheres_μB": {"Ni": 1.76}}, "structure": {"cell": {"a": 5.247, "c": 5.24}, "sites": [["Sr", "1a", 0, 0, 0], ["Ni", "2d", "1/3", "2/3", 0.5], ["F", "6k", 0.3637, 0, 0.2884]], "relaxed_in": "r²SCAN+U (U = 2.4 eV on Ni)", "starting_structure": "a calculated one from the Alexandria database"}, "ground_state": {"method": "r²SCAN+U", "program": "dft", "energy_above_hull_meV_per_atom": 14, "band_gap_eV": 5.24, "magnetic_order": "ferromagnetic", "kind_of_order_is_decided_in_this_method": false}, "notes_on_the_results": {"notes": ["Both edges belong to the minority spin.", "The conduction bands are as low at L, to within 0.01 eV.", "The remaining notes are on the crystal's structure and ground state.", "The magnetic order is undecided, since the lowest states are too close to rank with confidence.", "The gap depends on the order: in r²SCAN+U and on the same k-points, another state, with opposed spins and no net moment, has a gap that is 0.07 eV wider."]}, "run_times": {"this_property": ["HSE06 single point with band energies (9 atoms, 4×4×4 k-mesh, bands at 3 k-points, spin-polarised): 32 s on 16 vCPUs (AMD EPYC)."]}}